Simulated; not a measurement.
{"formula": "YGaF6", "space_group": "Fm-3m", "property": "Seebeck coefficient against doping and temperature", "of": {"carriers": "holes"}, "method": {"name": "Boltzmann equation at a constant relaxation time, on HSE06's bands with spin–orbit coupling, as our own script fitted them to its levels and r²SCAN's", "program": "The DFT code and BoltzTraP2 26.3.1", "known_error": "In our only tests with gaps over 1 eV in r²SCAN, on three oxides and TiCoSb, whose gaps reach 2.2 eV, it fell short of all 14 measured coefficients, typically by a third."}, "notes": ["BoltzTraP2 interpolated the bands from 53 k-points that symmetry leaves distinct, and misses further points near the edges by about 1 meV.", "Each mass is that of one parabolic band with as many holes and the same conductivity or Seebeck coefficient.", "While one sign of carrier conducts, the coefficient depends on how the relaxation time changes with energy, and not on its length. The second set of values has scattering in proportion to the density of states, which in doped crystals missed measurements by more, nearly always falling short, and sometimes had the wrong sign.", "Doping only moves the Fermi level in the static crystal's bands, which is crude at 10²¹ per cm³. Phonon drag and polarons are left out, and whether the crystal can be so doped or so heated isn't calculated.", "The remaining notes are on the crystal's structure and ground state.", "The gap of a halide in r²SCAN is typically 25 to 35% too narrow, by our tests."], "caution": "Some of these results are doubtful; see the notes after them.", "structure": {"cell": {"a": 8.111}, "sites": [["Y", "4a", 0, 0, 0], ["Ga", "4b", 0.5, 0.5, 0.5], ["F", "24e", 0.2675, 0, 0]], "relaxed_in": "r²SCAN", "starting_structure": "a calculated one from the Alexandria database"}, "values": {"net_doping_per_cm3": [1e+18, 1e+19, 1e+20, 1e+21], "seebeck_coefficient_microvolt_per_K": {"300 K": [823, 625, 426, 229], "600 K": [877, 679, 481, 282], "900 K": [905, 707, 508, 310]}, "seebeck_coefficient_with_scattering_by_density_of_states_microvolt_per_K": {"300 K": [802, 604, 406, 214], "600 K": [866, 668, 470, 272], "900 K": [900, 702, 503, 305]}, "conductivity_over_relaxation_time_1e18_per_ohm_m_s": {"300 K": [0.0065, 0.065, 0.65, 6.4], "600 K": [0.0058, 0.058, 0.58, 5.8], "900 K": [0.0052, 0.052, 0.52, 5.1]}, "fermi_level_below_the_valence_band_top_eV": {"300 K": [-0.19, -0.13, -0.07, 0.0], "600 K": [-0.42, -0.3, -0.18, -0.06], "900 K": [-0.67, -0.49, -0.31, -0.13]}, "conductivity_mass_in_electron_masses": {"300 K": [4.4, 4.4, 4.4, 4.4], "600 K": [4.8, 4.8, 4.8, 4.9], "900 K": [5.5, 5.5, 5.5, 5.5]}, "seebeck_mass_in_electron_masses": {"300 K": [13, 13, 13, 12], "600 K": [9.8, 9.8, 9.8, 9.5], "900 K": [8.1, 8.1, 8.1, 7.9]}, "highest_power_factor_over_relaxation_time_1e10_W_per_m_K2_s": {"300 K": 33, "600 K": 46, "900 K": 49}, "doping_at_that_power_factor_per_cm3": {"300 K": 1e+21, "600 K": 1e+21, "900 K": 1e+21}, "seebeck_coefficient_at_that_power_factor_microvolt_per_K": {"300 K": 229, "600 K": 282, "900 K": 310}, "gap_of_these_bands_eV": 9.02}, "ground_state": {"method": "r²SCAN", "program": "dft", "energy_above_hull_meV_per_atom": 43, "magnetic_order": "none"}, "notes_on_the_results": {"notes": ["The bands are r²SCAN's, corrected by a fit to HSE06's own levels at 40 k-points. Near the edges the fit misses a point that is left out of it by about 2 meV, on average.", "The bands have a gap of 9.02 eV, against a gap of 7.60 eV in r²SCAN with spin–orbit coupling.", "Within 0.3 eV of their top, the valence bands have maxima at Γ (one valley, shared by 2 bands) and at Γ (one valley, 0.03 eV lower).", "The highest power factor is sought among the dopings of 10¹⁷ to 10²¹ per cm³ that give the coefficient the carriers' own sign, and leave the Fermi level within 0.5 eV of the gap. At 300, 600 and 900 K it is still rising at one of those limits."]}, "run_times": {"this_property": ["r²SCAN+SOC single point with band energies, 3 runs (8 atoms, 4×4×4 k-mesh): from 9 s (bands at 2 k-points) to 20 s (bands at 20 k-points) on 4 vCPUs (Intel Xeon), summing to 42 s.", "r²SCAN+SOC single point with band energies (8 atoms, 4×4×4 k-mesh, bands at 59 k-points): 18 s on 16 vCPUs (Intel Xeon).", "Gaussian-process model of a hybrid's correction to the bands, 3 runs: 1 s each on 4 vCPUs (AMD EPYC), summing to 3 s.", "HSE06+SOC single point with band energies, 2 runs (8 atoms, 4×4×4 k-mesh, light settings): 34 s (bands at 14 k-points) and 66 s (bands at 18 k-points) on 16 vCPUs.", "BoltzTraP2, band interpolation and Boltzmann transport (8 atoms, 12 bands, 53 irreducible k-points): 7 s on 4 vCPUs (AMD EPYC).", "BoltzTraP2, band interpolation and search for valleys (8 atoms, 12 bands, 53 irreducible k-points): 2 s on 4 vCPUs (AMD EPYC).", "Together these used 35 vCPU-minutes."]}}